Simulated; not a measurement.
{"formula": "NbB2", "space_group": "P6/mmm", "property": "relaxed structure and ground state", "method": {"name": "vdW-DF2", "program": "VASP 6.6.1", "in_general": "The crystal is relaxed with density functional theory in VASP, a plane-wave PAW code, using vdW-DF2, a nonlocal van der Waals functional, with spin. DFT starts from a learned potential's guess (PET-MAD or PET-OMat) where that lies near the starting structure, and from the starting structure too where the guess goes far. A few collinear magnetic orders are tried wherever a moment survives, and the relaxation keeps the starting symmetry unless such an order lowers it. All this is at 0 K, for perfectly ordered crystals, without zero-point energy, spin–orbit coupling or a Hubbard U. VASP gives the energies, forces and stresses, and our own optimiser moves the atoms and the cell, with the stress corrected for the finite cutoff."}, "values": {"volume_Å3_per_atom": 9.68, "density_g_per_cm3": 6.55, "formation_energy_eV_per_atom": -0.52, "band_gap_eV": 0.0, "magnetic_order": "none"}, "structure": {"cell": {"a": 3.108, "c": 3.47}, "sites": [["Nb", "1a", 0, 0, 0], ["B", "2d", "1/3", "2/3", 0.5]], "relaxed_in": "vdW-DF2", "starting_structure": "a calculated one from the Materials Project", "before_relaxation": {"space_group": "P6/mmm", "cell": {"a": 3.111, "c": 3.345}, "sites": [["Nb", "1a", 0, 0, 0], ["B", "2d", "1/3", "2/3", 0.5]]}}, "notes_on_the_results": {"notes": ["Relaxed NbB₂: space group P6/mmm, 3 atoms in the primitive cell, 9.68 Å³ per atom, 6.55 g/cm³", "Neighbours: Nb has 12 B at 2.50 Å and 8 Nb (6 at 3.11 and 2 at 3.47 Å). B has 3 B at 1.79 Å and 6 Nb at 2.50 Å.", "Formation energy: −0.520 eV per atom, from bcc Nb (space group Im-3m) and α-rhombohedral B (space group R-3m).", "Magnetism: no moments. No lower state came from starting with parallel spins.", "Band gap (vdW-DF2): none, so it is a metal. The density of states at the Fermi level, averaged over about 0.1 eV, is 0.40 per eV per atom."]}, "run_times": {"this_calculation": ["VASP, vdW-DF2 single point, 3 runs (3 atoms, light settings): from 13 s (900 k-points) to 24 s (6×6×6 k-mesh, spin-polarised) on 16 vCPUs (AMD EPYC), summing to 54 s.", "The learned potential PET-OMat, finite-difference Hessian to precondition DFT's relaxation, 2 runs (3 atoms): 8 to 9 s each on 4 vCPUs (Intel Xeon).", "VASP, vdW-DF2 relaxation, 2 runs (3 atoms, 4 steps): 28 s (900 k-points) and 1.8 min (4,624 k-points) on 16 vCPUs (AMD EPYC).", "VASP, vdW-DF2 single point with band energies (3 atoms, 1,859 k-points, bands at 288 k-points): 43 s on 16 vCPUs (AMD EPYC).", "Together these used 63 vCPU-minutes."]}}